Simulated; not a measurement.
{"formula": "(NO2)PF6", "space_group": "Cmmm", "property": "effective masses", "method": {"name": "r²SCAN+rVV10 without spin–orbit coupling or phonons, as the bare bands' conductivity masses, averaged over each edge's carriers at 300 K", "program": "The DFT code and BoltzTraP2 26.3.1"}, "notes": ["A carrier's mass is the harmonic mean over directions.", "The distance to the next band is the least at one k-point, among the states within 0.1 eV of the edge.", "Values are capped at 50 mₑ. A heavier mass is only rough, and the interpolation's noise can make it far too light.", "Coordinates of k are in the reciprocal axes of the conventional cell.", "The remaining notes are on the crystal's structure and ground state.", "In a crystal of molecules, the gap in r²SCAN+rVV10 was typically 35 to 45% narrower than by G₀W₀ in our tests."], "caution": "The crystal's structure or ground state is in some doubt; see the notes after the results.", "values": {"electron_mass_mₑ": 7.0, "electron_masses_by_direction_mₑ": {"along b": 3.9, "along a": 5.8, "along c": "over 50"}, "electron_density_of_states_mass_mₑ": 10, "effective_density_of_conduction_states_at_300_K_per_cm3": 8.1e+20, "conduction_bottom_at": "zone-boundary point k = (0, 1, 0.5)", "distance_to_the_next_conduction_band_eV": 0.11, "hole_mass_mₑ": 13, "hole_masses_by_direction_mₑ": {"along a": 8.6, "along b": 12, "along c": 40}, "hole_density_of_states_mass_mₑ": 16, "effective_density_of_valence_states_at_300_K_per_cm3": 1.7e+21, "valence_top_at": "zone-boundary point k = (0, 0, 0.5)", "distance_to_the_next_valence_band_eV": 0.0}, "structure": {"cell": {"a": 6.431, "b": 6.746, "c": 5.205}, "sites": [["P", "2a", 0, 0, 0], ["N", "2c", 0.5, 0, 0.5], ["O", "4j", 0, 0.3348, 0.5], ["F", "4i", 0, 0.238, 0], ["F", "8o", 0.1775, 0, 0.2214]], "relaxed_in": "r²SCAN+rVV10", "starting_structure": "a calculated one, made by putting other elements into a structure from the Materials Project or the Crystallography Open Database and relaxing it with the learned potential PET-OMat"}, "ground_state": {"method": "r²SCAN+rVV10", "program": "dft", "energy_above_hull_meV_per_atom": 8, "magnetic_order": "none"}, "notes_on_the_results": {"notes": ["Electrons, whose edge lies at the zone-boundary point k = (0, 1, 0.5): 3.89 mₑ along b, 5.85 along a and 1500 along c, with a harmonic mean of 6.99. Their density-of-states mass, with all bands and valleys, is 10.1 mₑ. At the edge's own wavevector, the next band lies 0.22 eV higher. Among the states within 0.1 eV of the edge, that vertical distance falls to about 0.11 eV.", "The remaining notes are on the crystal's structure and ground state.", "The crystal lies 8 meV per atom above another structure of this formula, one from OQMD in space group C2/m."], "on_the_method": {"known_error": "We have no test on crystals of molecules or on bands as narrow as its electrons' and holes', whose masses depend strongly on the functional, and whose real carriers often hop as small polarons."}}, "run_times": {"this_property": ["r²SCAN+rVV10 single point with band energies, 2 runs (10 atoms, 96 k-points): 8 s (bands at 14 k-points) and 14 s (bands at 93 k-points) on 4 vCPUs (Intel Xeon).", "r²SCAN+rVV10 single point with band energies, 3 runs (10 atoms, 96 k-points): from 6 s to 10 s (both of those: bands at 320 k-points) on 16 vCPUs, summing to 23 s.", "BoltzTraP2, band interpolation and Boltzmann transport (10 atoms, 5 bands, 358 irreducible k-points): 11 s on 4 vCPUs (AMD EPYC).", "Together these used 8.3 vCPU-minutes."]}}